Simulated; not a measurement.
{"property": "core-level binding energies and their shifts (XPS)", "surface": "bare RuAl(110)", "species": "SiH2Cl2 (dichlorosilane), adsorbed whole. 2 of its Cl are each bonded to 1 Ru of the surface.", "structure_from": "r²SCAN+rVV10 in our DFT code relaxed it, after a search with a learned potential. It's the lowest structure found in which the adsorbate stays whole, but the search also met a lower product of a reaction. In that functional it lies at -0.89 eV from the clean slab and the free adsorbate.", "series": ["Core levels after adsorption of the chlorosilanes on bare RuAl(110), changing the number of Cl", "Core levels after adsorption of the disubstituted silanes, SiH2X2, on bare RuAl(110), changing the group X", "Core levels after adsorption of SiH2Cl2 on bare silicides and aluminides, changing the compound"], "slab": "The slab was cut from the bulk crystal, with 4 atomic layers. The lowest 2 are held at the bulk's places. Here its cell has 32 Ru, 32 Al, Si, 2 H and 2 Cl in all, on 1.00 nm², which makes 1.00 of the added species per nm².", "definition": "A binding energy is the energy that takes one electron out of that atom's core shell, with the other electrons relaxed and the nuclei held, as in the main line of an X-ray photoelectron spectrum (XPS). It counts from the Fermi level. For a shift from a gas, the clean face's work function is added. A shift is this line less the other, so that a positive one is a higher binding energy. Its initial-state part is the change in the depth of the shell's Kohn–Sham level without a hole, and its final-state part is the rest, which is negative where the hole is better screened. Satellites, multiplets and vibrations are left out.", "method": "Plane-wave PAW DFT in VASP 6.6.1, in r²SCAN, RPBE and PBEsol, all on that one structure, with a cutoff of 450 eV, real-space projectors, Gaussian smearing of 0.15 eV, a Γ-centred 3×3 mesh, and the Coulomb kernel cut off across the vacuum. The PAW files are Ru, Al_GW, Si_GW, H and Cl_GW. Each energy is the difference of two self-consistent total energies, with and without the hole (ΔSCF). The hole is spherical and has no spin, and the rest of the core is frozen. The runs have no spin. The electron goes to the Fermi level. Our own classical correction, for a charge and its mirror image with the calculated dipole, takes out the repulsion of the hole's periodic images. Charges are Bader's, from critic2, and count the hole's own. They're only a rough guide to a shift, since a hole makes its atom's basin swell, and the border between two atoms of one element moves easily. So a species' gain of Bader electrons overstates what the hole draws from the slab, most of all where its atom is bonded to the surface. A bond here is a distance within about 0.4 Å of the sum of two covalent radii.", "scale": "The calculation gives only differences, so each functional is made to match one measured line of each element, which no shift depends on: Si 2p3/2 at 107.1 eV in SiH4 gas (our estimate from the 107.3 eV that Ozaki et al., 2016 give for Si 2p, which we take for the doublet's centre); Cl 2p3/2 at 207.39 eV in HCl gas (as given by Beach, 1985); Ru 3d5/2 at 280 eV from the Fermi level in ruthenium (as given by the X-Ray Data Booklet); Al 2p3/2 at 72.7 eV from the Fermi level in aluminium (as given by Preobrajenski et al., 2021).", "known_errors": "Our lab check was on faces of metals, clean and with atoms or small molecules. r²SCAN missed 19 measured shifts of the substrate's own top atoms by 0.07 eV on average, or 20% of their mean size (RPBE by 0.06 eV and PBEsol by 0.06 eV), and by 0.1 at most, and had the right sign in 15 of the 15 of 0.2 eV or more. It missed 34 binding energies by 0.20 eV on average, or 0.05% (RPBE by 0.26 eV and PBEsol by 0.27 eV), and by 0.7 at most. In a change of those from one species or surface to another it missed by 0.29 eV, or 23% of the changes' mean size. That met our own marks. It had no case like this one, with such a species on this sort of substrate, so these values' errors may be larger. The scale of Ru and Al is set in a metallic crystal, and carries over to other materials less well. On such scales r²SCAN's binding energies of gases were off from measurements by -0.1 to +0.1 eV for Sn, -1.2 to -0.3 eV for Ti, -1.1 to -0.3 eV for Cr, +0.3 to +0.4 eV for Fe and +0.2 to +0.9 eV for Co (at most 0.3%), and no other element was tested. A distance between such a line and another element's has that error too, and shifts between like compounds should be surer. On the molecules by which we chose the PAW files, r²SCAN's shifts differed on average from those of all-electron PySCF, whose whole core relaxes, by 0.18 eV for Si (7%; 6 molecules; 0.11 eV in the final-state part alone), 0.09 eV for Cl (3%; 7 molecules; 0.03 eV in the final-state part alone), 0.34 eV for Ru (5%; 3 molecules; 0.07 eV in the final-state part alone) and 0.15 eV for Al (6%; 6 molecules; 0.09 eV in the final-state part alone). In tests on Al, Cu or Ru, a line moved by 0.02 eV on average and 0.07 at most with the holes twice as far apart, at the same coverage (6 holes, in PBEsol); by 0.01 eV on average and 0.02 at most with a finer k-mesh (6 holes, in PBEsol); by 0.04 eV on average and 0.14 at most with a cutoff of 600 eV and exact projectors (6 holes, in r²SCAN). At the top of a tall species the holes' distance moved one by 0.11 eV. No thicker slab of a metal was tested. No shift of a surface species from a free molecule was checked against measurements, and such a one also has the error of the face's vacuum level. The lines are for this coverage, and include the field of the species in the other cells. In three PBEsol tests outside metals, a quarter of the coverage moved a line by 0.14 to 0.37 eV, or 14 to 27% of the species' change to the vacuum level. A line also depends on its structure: bonds 0.02 Å shorter moved one molecule's Hf 4f by 0.22 eV.", "substrate": {"about": "Its own lines are of a hole in a supercell of 128 atoms of the bulk crystal, at the slab's calculated lattice. The scales' crystals have lattices of their own, so even a pure metal's line can differ a little from the one that sets its scale.", "binding_energy_eV": {"Ru 3d5/2": {"r²SCAN": 278.67, "RPBE": 278.71, "PBEsol": 278.68}, "Al 2p3/2": {"r²SCAN": 71.62, "RPBE": 71.71, "PBEsol": 71.67}}, "clean_face's_work_function_eV": {"r²SCAN": 4.75, "RPBE": 4.58, "PBEsol": 4.8}, "work_function_with_the_species_in_r²SCAN_eV": 3.88}, "lines": [{"line": "Si 2p3/2", "atom": "Si1", "which_is": "Si in SiH2Cl2, bonded to 2 H and 2 Cl", "atoms_like_it_with_itself": 1, "bond_lengths_ang": {"H": [1.47, 1.47], "Cl": [2.06, 2.06]}, "height_over_the_clean_face's_outermost_heavy_atom_ang": 3.4, "binding_energy_eV": {"r²SCAN": 102.48, "RPBE": 102.29, "PBEsol": 102.23}, "shifts": [{"from": "free SiH2Cl2's Si bonded to 2 H and 2 Cl", "eV": {"r²SCAN": -1.63, "RPBE": -1.82, "PBEsol": -1.71}, "initial-state_part_in_r²SCAN_eV": 1.05, "final-state_part_in_r²SCAN_eV": -2.68}], "in_r²SCAN": {"bader_charge_without_and_with_the_hole_e": [2.72, 1.7], "species'_gain_of_bader_electrons_with_the_hole": 0.73, "correction_for_the_hole's_images_already_included_eV": -0.02}}, {"line": "Cl 2p3/2", "atom": "Cl2", "which_is": "Cl in SiH2Cl2, bonded to Si, and to Ru of the surface", "atoms_like_it_with_itself": 2, "bond_lengths_ang": {"Si": [2.06], "surface Ru": [2.61]}, "height_over_the_clean_face's_outermost_heavy_atom_ang": 2.7, "binding_energy_eV": {"r²SCAN": 200.63, "RPBE": 200.56, "PBEsol": 200.53}, "shifts": [{"from": "free SiH2Cl2's Cl bonded to Si", "eV": {"r²SCAN": -1.08, "RPBE": -1.24, "PBEsol": -1.13}, "initial-state_part_in_r²SCAN_eV": 1.51, "final-state_part_in_r²SCAN_eV": -2.59}], "in_r²SCAN": {"bader_charge_without_and_with_the_hole_e": [-0.75, -0.15], "species'_gain_of_bader_electrons_with_the_hole": 0.47, "correction_for_the_hole's_images_already_included_eV": -0.03}}, {"line": "Ru 3d5/2", "atom": "Ru3", "which_is": "surface Ru bonded to 6 Al and 4 Ru, and to Cl of the species", "atoms_like_it_with_itself": 2, "bond_lengths_ang": {"Al": [2.57, 2.58, 2.59, 2.59, 2.61, 2.62], "Ru": [2.97, 3.03, 3.03, 3.05], "species Cl": [2.61]}, "height_over_the_clean_face's_outermost_heavy_atom_ang": 0.1, "binding_energy_eV": {"r²SCAN": 278.67, "RPBE": 278.7, "PBEsol": 278.7}, "shifts": [{"from": "the substrate's own line", "eV": {"r²SCAN": 0.0, "RPBE": -0.01, "PBEsol": 0.02}, "initial-state_part_in_r²SCAN_eV": 0.12, "final-state_part_in_r²SCAN_eV": -0.12}], "in_r²SCAN": {"bader_charge_without_and_with_the_hole_e": [-1.65, -1.48], "correction_for_the_hole's_images_already_included_eV": 0.0}}], "agreement_of_the_functionals": {"shifts_whose_sign_they_agree_on": 2, "shifts_whose_sign_they_disagree_on": 0, "other_shifts_within_0.1_eV_of_zero_in_one_or_more": 1, "their_mean_span": "0.13 eV, or 14% of the shifts' mean size"}, "clean_face's_top_atoms'_binding_energies_in_r²SCAN_eV": ["Ru bonded to 6 Al and 4 Ru, 0.0 Å deep: 278.53", "Ru bonded to 8 Al and 6 Ru, 2.1 Å deep: 278.81"], "structure": {"about": "In Å, with z along the outward normal. The atoms with lines are numbered, and the rest of the species and the slab's nearest atoms follow.", "cell_ang": [[11.907, 0.0, 0.0], [-5.954, 8.42, 0.0], [0.0, 0.0, 22.0]], "atoms": ["Si1 0.00 0.00 0.00", "Cl2 -1.69 -0.93 -0.73", "Ru3 1.52 -0.87 -3.33", "H 0.00 1.40 -0.45", "H 0.00 -0.19 1.46", "Cl 1.69 -0.93 -0.73", "Al 2.99 1.24 -3.45", "Al 2.98 -2.99 -3.44", "Al -0.01 -2.96 -3.46", "Al 0.00 1.23 -3.47", "Al 2.96 -0.87 -5.51", "Ru -1.53 -0.86 -3.33", "Al 0.00 -0.87 -5.47", "Ru 4.48 -0.87 -3.44", "Ru 1.49 -2.97 -5.52", "Ru 1.49 1.22 -5.53"]}, "run_times": ["the ground state of a slab in VASP, in PBEsol and then RPBE and then r²SCAN (69 atoms): 875 s on 16 vCPUs (AMD EPYC).", "a core hole of a slab in VASP, in PBEsol and then RPBE and then r²SCAN, 3 runs (69 atoms): 1,180 to 1,431 s each on 16 vCPUs (AMD EPYC)."]}